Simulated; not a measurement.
{"molecule": "BMe2(NMe2)", "what": "How (dimethylamino)dimethylborane ionises, takes up an electron and breaks into ions, in the gas", "formula": "C4H12BN", "ligands": {"Me": "methyl", "NMe2": "dimethylamido"}, "about": "Each species is calculated as one molecule in vacuum, in its lowest form found. Molecules are chosen to fill series, and some have never been made.", "series": ["The ions of MMe2(NMe2), in the gas", "The ions of B(NMe2)X2, in the gas", "The ions of BMe2X, in the gas", "The ions of BMeₙ(NMe2), in the gas", "The ions of BMe₃₋ₙ(NMe2)ₙ, in the gas", "Ions by the loss of Me from MMe2(NMe2), in the gas", "Ions by the loss of X from B(NMe2)X2, in the gas", "Ions by the loss of Me from BMe2X, in the gas", "Ions by the loss of Me from BMe₃₋ₙ(NMe2)ₙ, in the gas", "Ions by the loss of NMe2 from MMe2(NMe2), in the gas", "Ions by the loss of NMe2 from B(NMe2)X2, in the gas", "Ions by the loss of X from BMe2X, in the gas", "Ions by the loss of NMe2 from BMeₙ(NMe2), in the gas", "Ions by the loss of NMe2 from BMe₃₋ₙ(NMe2)ₙ, in the gas"], "method": {"program": "PySCF 2.15.1, with density fitting. Our own code converges most of its orbitals, by direct minimisation, moves the atoms, and does some of its sums in a faster order.", "structures": "Relaxed in ωB97X-D3(BJ) and def2-TZVP (def2-SVP on C and H past 12 atoms), with core potentials beyond Kr, and with diffuse s and p functions for an anion. Differences of its forces gave the harmonic vibrations. Hirshfeld's charges and spins rest on spherical, spin-restricted Hartree–Fock atoms in their ground configurations, with fractional fillings.", "search": "A neutral's shapes, conformers and spins were searched with the learned potential OrbMol-v2, and then with DFT. Each ion was relaxed in its likely spins, first in def2-SVP, from the neutral's structure, from forms that the potential proposed and, with up to 8 atoms, from stretched and bent ones. NMe2⁺ also started with a hydrogen moved on to the radical's N, O or S. An ion is given in the lowest form that any start reached, even if its bonds changed. Other isomers weren't searched for, and may lie lower.", "energies": "Differences of single points on those structures, with all electrons and scalar relativity (X2C), in x2c-TZVPPall with diffuse s, p and d functions (on H, x2c-TZVPall with a diffuse s). Each electronic state is the lowest found in ωB97X-D3(BJ), and the other methods start from it. Open shells are unrestricted, and so is a singlet where that was found to lower it. The main method is ωB97M-V, whose VV10 term is added after convergence, and B2GP-PLYP is a double hybrid. Each species has the spin that is lowest in ωB97M-V, unless all three other functionals put another lower. PBE0, and r²SCAN more so, tend to spread a hole or an extra electron too widely, which makes such ions too stable. An anion counts only if it holds its electron, in ωB97M-V and at its own structure, since the energy of one that doesn't depends on the basis.", "CCSD(T)": "On BHandHLYP's determinant of the same state, in x2c-QZVPPall with diffuse s to f functions (on H, x2c-TZVPPall with diffuse s and p). The empty orbitals are cut to the natural ones with fillings over about 10⁻⁴, and MP2 adds the rest. The valence is correlated, with the outer core of groups 1 to 12 and the filled d shell of groups 13 and 14. It isn't extrapolated to a complete basis.", "shared_terms": "Every method's value includes the same spin–orbit shift, from two-component X2C with Boettger's screening, in a split-valence basis, with 30% exact and 70% non-collinear Slater exchange, whose spin part is scaled where a transition metal's spin would otherwise change. In tests that scaling itself lowered a state by up to 0.14 eV (2% of an ionisation energy), and which states had it isn't recorded. The shift can also miss much of a degenerate level's lowering, which matters most in small radicals of heavy metals. Adiabatic values and thresholds are for 0 K, with the same unscaled zero-point energies. Vertical ones have none. An affinity is positive where the anion lies below the neutral.", "neutrals_whose_search_was_refined_in_PBE0-D3(BJ)_in_dft": ["BMe2(NMe2)", "BMe(NMe2)", "CH3", "BMe2", "NMe2"]}, "checks_against_measurements": ["On 58 measured vertical ionisation energies of main-group molecules (all closed-shell, and mostly halides, hydrides and organics), ωB97M-V is off by a mean of 0.14 eV (1.3%), which passes the limit of 3% that was set beforehand, as do its trends. Its mean signed error is -0.7%, and its largest is 0.64 eV. Its differences between related molecules are 8% off, and 123 of the 123 that are clearly not zero have the right sign. The other methods' mean errors are PBE0-D3(BJ) 2.6% on 58, r²SCAN-D4 3.9% on 58, B2GP-PLYP-D3(BJ) 1.5% on 58, CCSD(T) 0.8% on 57.", "On 34 measured adiabatic ionisation energies of main-group molecules (mostly small hydrides, halides and alkyls, and none of Ga, In, Sn or Zn), ωB97M-V is off by a mean of 0.16 eV (1.6%), which passes the limit of 3% that was set beforehand, as do its trends. It had no case like this one, so this counts as unchecked.", "On 16 measured thresholds of dissociative ionisation (of halomethanes, three hydrides and three carbonyls), ωB97M-V is off by a mean of 0.25 eV (2.1%), which passes the limit of 3% that was set beforehand, as do its trends. It had no case like this one, so this counts as unchecked.", "Vertical affinities and the other thresholds have no check of their own."], "check_of_the_search": "120 of these molecules, of up to 25 atoms, were drawn at random and calculated again from other starts, with twice the search. Of 63 main-group ones, 59 kept their ionisation energies and adiabatic affinity within 0.05 eV (about 0.5% of an ionisation energy), and in 1 a value changed by over 0.2 eV or only one search found the ion. Of 57 with a transition metal, 54 kept their ionisation energies and adiabatic affinity within 0.05 eV (about 0.5% of an ionisation energy), and in none a value changed by over 0.2 eV or only one search found the ion.", "check_in_a_second_code": "Psi4 1.11 repeated ωB97M-V's single points for 56 small molecules drawn at random, from its own first guess and with no search for the electronic state. Of 99 adiabatic ionisation energies and affinities, 88 agree within 0.02 eV (about 0.2% of an ionisation energy, or 1% of an affinity), and 9 differ by over 0.1 eV. In 8 of those Psi4's total energies are the higher, as they would be if it stopped in a higher state. The median difference is 0.3 meV. ", "ionisation": {"vertical_ionisation_energy": {"eV": {"ωB97M-V": 8.98, "PBE0-D3(BJ)": 8.82, "r²SCAN-D4": 8.71, "B2GP-PLYP-D3(BJ)": 9.0, "CCSD(T)": 9.13}, "agreement": "They agree on its sign, and span 0.42 eV (5% of ωB97M-V's).", "of_which_eV": {"spin–orbit": 0.0}}, "adiabatic_ionisation_energy": {"eV": {"ωB97M-V": 8.38, "PBE0-D3(BJ)": 8.21, "r²SCAN-D4": 8.07, "B2GP-PLYP-D3(BJ)": 8.37, "CCSD(T)": 8.51}, "agreement": "They agree on its sign, and span 0.44 eV (5% of ωB97M-V's).", "of_which_eV": {"zero-point": -0.09, "spin–orbit": 0.0}}, "the_ion's_relaxation_from_the_neutral's_structure_in_ωB97M-V_eV": -0.51, "the_orbital_that_is_emptied_in_ωB97M-V": {"percent_on": {"N 2p": 63, "H 1s": 20, "B 2p": 9, "C 2p": 7}, "rms_radius_Å": 1.6, "without_that_electron_it_is_a": "doublet"}}, "attachment": {"notes": ["At the neutral's structure, BMe2(NMe2)⁻ isn't bound in these calculations, so no vertical affinity is given.", "No form of BMe2(NMe2)⁻ was found that holds its electron and lies less than 1 eV above BMe2(NMe2), in ωB97X-D3(BJ) and without zero-point energy."]}, "breaking": {"a_threshold_is": "The least energy that an electron has to bring, for two parts at rest in their lowest forms. An ion can appear later than that, since no barrier or rate of breaking is calculated, and attachment happens only at the molecule's resonances, which aren't calculated either. A negative threshold means that the step gives out energy. To break a bond into neutrals or an ion pair, an electron usually has to excite the molecule first, which can take several eV more than the energy given. Only the breaks that are listed were calculated, and another, such as one within a ligand or the loss of H2 or HX, may need less.", "breaks": [{"parts": [{"species": "BMe(NMe2)", "name": "(dimethylamido)(methyl)boron", "spins": {"BMe(NMe2)": "doublet", "BMe(NMe2)⁺": "singlet", "BMe(NMe2)⁻": "singlet"}, "in_ωB97M-V_eV": {"adiabatic ionisation energy": 5.53, "adiabatic electron affinity": -0.07}}, {"species": "CH3", "name": "methyl radical", "spins": {"CH3": "doublet", "CH3⁺": "singlet", "CH3⁻": "singlet"}, "in_ωB97M-V_eV": {"adiabatic ionisation energy": 9.74, "adiabatic electron affinity": 0.05}}], "thresholds": [{"bond dissociation energy at 0 K": "BMe2(NMe2) → BMe(NMe2) + CH3", "eV": {"ωB97M-V": 4.41, "PBE0-D3(BJ)": 4.2, "r²SCAN-D4": 3.97, "B2GP-PLYP-D3(BJ)": 4.24, "CCSD(T)": 4.32}, "agreement": "They agree on its sign, and span 0.44 eV (10% of ωB97M-V's).", "of_which_eV": {"zero-point": -0.26, "spin–orbit": 0.0}}, {"dissociative ionisation": "e⁻ + BMe2(NMe2) → BMe(NMe2)⁺ + CH3 + 2 e⁻", "eV": {"ωB97M-V": 9.94, "PBE0-D3(BJ)": 9.94, "r²SCAN-D4": 9.77, "B2GP-PLYP-D3(BJ)": 9.84, "CCSD(T)": 10.02}, "agreement": "They agree on its sign, and span 0.25 eV (3% of ωB97M-V's).", "of_which_eV": {"zero-point": -0.24, "spin–orbit": 0.0}, "dissociation_energy_of_BMe2(NMe2)⁺_into_these_in_ωB97M-V_eV": 1.56}, {"dissociative ionisation": "e⁻ + BMe2(NMe2) → BMe(NMe2) + CH3⁺ + 2 e⁻", "eV": {"ωB97M-V": 14.15, "PBE0-D3(BJ)": 14.19, "r²SCAN-D4": 14.12, "B2GP-PLYP-D3(BJ)": 14.01, "CCSD(T)": 14.13}, "agreement": "They agree on its sign, and span 0.18 eV (1% of ωB97M-V's).", "of_which_eV": {"zero-point": -0.22, "spin–orbit": 0.0}, "dissociation_energy_of_BMe2(NMe2)⁺_into_these_in_ωB97M-V_eV": 5.77}, {"dissociative attachment": "e⁻ + BMe2(NMe2) → BMe(NMe2)⁻ + CH3", "eV": {"ωB97M-V": 4.49, "PBE0-D3(BJ)": 4.45, "r²SCAN-D4": 4.25, "B2GP-PLYP-D3(BJ)": 4.43, "CCSD(T)": 4.33}, "agreement": "They agree on its sign, and span 0.24 eV (5% of ωB97M-V's).", "of_which_eV": {"zero-point": -0.32, "spin–orbit": 0.0}}, {"dissociative attachment": "e⁻ + BMe2(NMe2) → BMe(NMe2) + CH3⁻", "eV": {"ωB97M-V": 4.36, "PBE0-D3(BJ)": 4.28, "r²SCAN-D4": 4.1, "B2GP-PLYP-D3(BJ)": 4.28, "CCSD(T)": 4.27}, "agreement": "They agree on its sign, and span 0.26 eV (6% of ωB97M-V's).", "of_which_eV": {"zero-point": -0.29, "spin–orbit": 0.0}}, {"ion pair": "e⁻ + BMe2(NMe2) → BMe(NMe2)⁺ + CH3⁻ + e⁻", "eV": {"ωB97M-V": 9.89, "PBE0-D3(BJ)": 10.02, "r²SCAN-D4": 9.9, "B2GP-PLYP-D3(BJ)": 9.89, "CCSD(T)": 9.97}, "agreement": "They agree on its sign, and span 0.13 eV (1% of ωB97M-V's).", "of_which_eV": {"zero-point": -0.27, "spin–orbit": 0.0}}]}, {"parts": [{"species": "BMe2", "name": "dimethylboron", "spins": {"BMe2": "doublet", "BMe2⁺": "singlet", "BMe2⁻": "singlet"}, "in_ωB97M-V_eV": {"adiabatic ionisation energy": 5.87, "adiabatic electron affinity": 0.06}}, {"species": "NMe2", "name": "dimethylaminyl radical", "spins": {"NMe2": "doublet", "NMe2⁺": "singlet", "NMe2⁻": "singlet"}, "in_ωB97M-V_eV": {"adiabatic ionisation energy, to NMe2⁺ (rearranged)": 5.76, "adiabatic electron affinity": 0.47}, "notes": ["NMe2⁺ has 1 stretched or broken C–H bond (1.97 Å) and 1 new N–H contact at a bonding distance (1.02 Å).", "In the search's def2-SVP, the lowest form with the neutral's bonds is a triplet 3.2 eV higher, which may not be a minimum."]}], "thresholds": [{"bond dissociation energy at 0 K": "BMe2(NMe2) → BMe2 + NMe2", "eV": {"ωB97M-V": 5.31, "PBE0-D3(BJ)": 5.08, "r²SCAN-D4": 4.87, "B2GP-PLYP-D3(BJ)": 5.23, "CCSD(T)": 5.33}, "agreement": "They agree on its sign, and span 0.46 eV (9% of ωB97M-V's).", "of_which_eV": {"zero-point": -0.28, "spin–orbit": 0.0}}, {"dissociative ionisation": "e⁻ + BMe2(NMe2) → BMe2⁺ + NMe2 + 2 e⁻", "eV": {"ωB97M-V": 11.18, "PBE0-D3(BJ)": 11.16, "r²SCAN-D4": 10.98, "B2GP-PLYP-D3(BJ)": 11.22, "CCSD(T)": 11.4}, "agreement": "They agree on its sign, and span 0.42 eV (4% of ωB97M-V's).", "of_which_eV": {"zero-point": -0.28, "spin–orbit": 0.0}, "dissociation_energy_of_BMe2(NMe2)⁺_into_these_in_ωB97M-V_eV": 2.8}, {"dissociative ionisation": "e⁻ + BMe2(NMe2) → BMe2 + NMe2⁺ (rearranged) + 2 e⁻", "eV": {"ωB97M-V": 11.07, "PBE0-D3(BJ)": 10.97, "r²SCAN-D4": 10.87, "B2GP-PLYP-D3(BJ)": 10.96, "CCSD(T)": 11.07}, "agreement": "They agree on its sign, and span 0.20 eV (2% of ωB97M-V's).", "of_which_eV": {"zero-point": -0.13, "spin–orbit": 0.0}, "dissociation_energy_of_BMe2(NMe2)⁺_into_these_in_ωB97M-V_eV": 2.69}, {"dissociative attachment": "e⁻ + BMe2(NMe2) → BMe2⁻ + NMe2", "eV": {"ωB97M-V": 5.25, "PBE0-D3(BJ)": 5.2, "r²SCAN-D4": 5.03, "B2GP-PLYP-D3(BJ)": 5.27, "CCSD(T)": 5.17}, "agreement": "They agree on its sign, and span 0.24 eV (5% of ωB97M-V's).", "of_which_eV": {"zero-point": -0.32, "spin–orbit": 0.0}}, {"dissociative attachment": "e⁻ + BMe2(NMe2) → BMe2 + NMe2⁻", "eV": {"ωB97M-V": 4.84, "PBE0-D3(BJ)": 4.68, "r²SCAN-D4": 4.47, "B2GP-PLYP-D3(BJ)": 4.76, "CCSD(T)": 4.82}, "agreement": "They agree on its sign, and span 0.37 eV (8% of ωB97M-V's).", "of_which_eV": {"zero-point": -0.35, "spin–orbit": 0.0}}, {"ion pair": "e⁻ + BMe2(NMe2) → BMe2⁺ + NMe2⁻ + e⁻", "eV": {"ωB97M-V": 10.71, "PBE0-D3(BJ)": 10.76, "r²SCAN-D4": 10.58, "B2GP-PLYP-D3(BJ)": 10.76, "CCSD(T)": 10.89}, "agreement": "They agree on its sign, and span 0.31 eV (3% of ωB97M-V's).", "of_which_eV": {"zero-point": -0.35, "spin–orbit": 0.0}}]}], "notes": ["In ωB97M-V the lowest dissociative ionisation here is e⁻ + BMe2(NMe2) → BMe(NMe2)⁺ + CH3 + 2 e⁻, at 9.94 eV. It's the lowest in the other methods too.", "In ωB97M-V the lowest dissociative attachment here is e⁻ + BMe2(NMe2) → BMe(NMe2) + CH3⁻, at 4.36 eV. It's the lowest in the other methods too."]}, "structures": [{"species": "BMe2(NMe2)", "spin": "singlet", "in_ωB97X-D3(BJ)": {"parts": [{"part": "B", "count": 1, "Hirshfeld_charge_e": 0.17}, {"part": "Me", "count": 2, "distances_Å": {"B–C": 1.587}, "Hirshfeld_charge_e": -0.08}, {"part": "NMe2", "count": 1, "distances_Å": {"B–N": 1.409}, "Hirshfeld_charge_e": 0.0}], "angles_degrees": {"C–B–C": [117], "C–B–N": [120, 123]}, "zero_point_energy_eV": 4.413, "atoms_Å": "B 0.000 0.000 0.000; C -0.674 -0.619 1.297; H -1.341 -1.446 0.997; H -1.337 0.137 1.754; H -0.010 -0.998 2.087; C -0.976 0.546 -1.138; H -2.035 0.419 -0.866; H -0.818 1.620 -1.338; H -0.823 0.025 -2.099; C 2.025 0.643 -1.358; N 1.396 0.080 -0.174; C 2.390 -0.380 0.781; H 1.274 0.989 -2.077; H 2.664 -0.107 -1.858; H 2.669 1.501 -1.090; H 1.915 -0.804 1.672; H 3.037 -1.154 0.332; H 3.042 0.454 1.100"}}, {"species": "BMe2(NMe2)⁺", "spin": "doublet", "⟨S²⟩_in_ωB97M-V": 0.75, "starts_relaxed": {"by the learned potential": 22, "by DFT": 2}, "in_ωB97X-D3(BJ)": {"parts": [{"part": "B", "count": 1, "Hirshfeld_charge_e": 0.27, "Hirshfeld_spin": 0.04}, {"part": "Me", "count": 2, "distances_Å": {"B–C": 1.555}, "Hirshfeld_charge_e": 0.05, "Hirshfeld_spin": 0.04}, {"part": "NMe2", "count": 1, "distances_Å": {"B–N": 1.512}, "Hirshfeld_charge_e": 0.62, "Hirshfeld_spin": 0.88}], "angles_degrees": {"C–B–C": [126], "C–B–N": [117]}, "zero_point_energy_eV": 4.321, "atoms_Å": "B 0.000 0.000 0.000; C -0.507 -1.150 0.915; H -1.487 -1.523 0.581; H -0.685 -0.698 1.912; H 0.183 -1.994 1.056; C -0.880 1.012 -0.786; H -1.812 1.229 -0.243; H -0.394 1.953 -1.078; H -1.196 0.495 -1.715; C 2.120 0.223 -1.441; N 1.498 0.148 -0.139; C 2.350 0.209 1.027; H 1.427 -0.106 -2.225; H 3.043 -0.378 -1.452; H 2.400 1.278 -1.627; H 1.770 0.474 1.921; H 2.794 -0.794 1.177; H 3.169 0.924 0.861"}}], "run_times": ["ωB97X-D3(BJ) relaxations of a neutral species, with its vibrations, and its single points in four functionals and with spin–orbit coupling, and its ions at that structure, its Hartree–Fock orbitals and its dipole in small fields, in PySCF (18 atoms): 419 s on 8 vCPUs (AMD EPYC).", "CCSD(T) in a quadruple-zeta basis, in PySCF, 3 runs (18 atoms): 176 to 1,280 s each on 16 vCPUs (AMD EPYC).", "search over the ions' shapes, conformers and spins, with the learned potential OrbMol-v2, 5 runs (4 to 18 atoms): 24 to 93 s each on 4 vCPUs (AMD EPYC).", "ωB97X-D3(BJ) relaxations of a cation, with its vibrations, and its single points in four functionals and with spin–orbit coupling, in PySCF (18 atoms): 457 s on 8 vCPUs (AMD EPYC).", "ωB97X-D3(BJ) relaxations of an anion, in PySCF (18 atoms): 132 s on 8 vCPUs (AMD EPYC).", "ωB97X-D3(BJ) relaxations of a neutral species, with its vibrations, and its single points in four functionals and with spin–orbit coupling, and its ions at that structure, its Hartree–Fock orbitals and its dipole in small fields, in PySCF, 4 runs (4 to 14 atoms): 35 to 718 s each on 4 vCPUs (AMD EPYC).", "CCSD(T) in a quadruple-zeta basis, in PySCF, 5 runs (14 atoms): 108 to 872 s each on 8 vCPUs (AMD EPYC).", "ωB97X-D3(BJ) relaxations of a cation, with its vibrations, and its single points in four functionals and with spin–orbit coupling, in PySCF, 4 runs (4 to 14 atoms): 17 to 343 s each on 4 vCPUs (AMD EPYC, Intel Xeon).", "ωB97X-D3(BJ) relaxations of an anion, with its vibrations, and its single points in four functionals and with spin–orbit coupling, in PySCF, 4 runs (4 to 14 atoms): 29 to 579 s each on 4 vCPUs (AMD EPYC).", "CCSD(T) in a quadruple-zeta basis, in PySCF, 9 runs (4 to 9 atoms): 9 to 250 s each on 4 vCPUs (AMD EPYC, Intel Xeon)."]}